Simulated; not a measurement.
{"compound": "Hf(C7H13N2)2(NMe2)2", "formula": "C18H38HfN6", "g_per_mol": 517.0, "ligands_with_charges_guessed_from_their_bond_lengths": {"C7H13N2": "CN=C(C)C=C(C)[N-]C, bound by 2 N in the start", "NMe2": "C[N-]C, bound by 1 N in the start"}, "crystal": "This packing is hypothetical. The start is the measured structure of Zr(C7H13N2)2(NMe2)2 (at 153 K, Pier Luigi Franceschini et al., 2003, doi:10.1021/ic034328f; COD 4312381), with its Zr replaced by Hf. A real crystal of the compound, if there is one, may pack or join in another way, which would probably make it less volatile. As it's used here, it's in P2_1/c and is made of molecules, with 4 C18H38HfN6 in a primitive cell.", "method": "Plane-wave PAW DFT in VASP 6.6.1, at 520 eV, without spin–orbit coupling. rev-vdW-DF2 relaxed the crystal, with its cell and in its starting symmetry unless a mode at Γ proved clearly unstable, and the free molecule. r²SCAN-D4, r²SCAN+rVV10 and, in all but the dearest crystals, PBE0-D4 are single points on those structures. The compound is taken to stay this crystal and to evaporate whole: melting, other crystal forms, the loss of a ligand and decomposition weren't calculated, so a value doesn't show that it can be sublimed. Each molecule is in a cube that keeps it over 9 Å from its images, with a dipole correction. The crystal's k-mesh is 2×2×1 for its energies, in a primitive cell of 9.9×13.1×16.6 Å, and repeats over at least 10.5 Å for its relaxation. PBE0's exact exchange is cut off at 7 Å in both phases. No larger or smaller molecule was tried in the vapour. Its vibrations weren't calculated, so it has no vapour pressure, and the crystal's stability is untested.", "known_errors": ["In a check against measurements, rev-vdW-DF2 met our marks for enthalpies and temperatures, but missed our mark for changes between like compounds. They're mostly halides, carbonyls, cyclopentadienyls and β-diketonates, with no amide or alkoxide. Some vibrations, single points and gases' shapes were redone after its first scores.", "On 69 measured crystals the enthalpy's mean error was 13% in rev-vdW-DF2, 13% in r²SCAN-D4, 19% in r²SCAN+rVV10 and 11% in PBE0-D4, with biases of +8%, +3%, +17% and +3%. Part of that is the measurements', as two of one compound differ by 13% on average, in the 39 that have several. In rev-vdW-DF2 the change between 92 like pairs was off by 14 kJ/mol (81% of its mean size), with the right sign in 40 of the 53 changes of 10 kJ/mol or more.", "On 29, the kelvins at which a measured pressure is reached were off by 8%, 12%, 8% and 12%, in that order of methods, and the pressures by a mean 1.0, 1.6, 1.0 and 1.7 powers of ten. For the 16 metal-organics, hypothetical packings included, log10 of the calculated pressure over the measured one averaged +1.2, +1.9, +0.1 and +2.4, and 9 M(acac)3's entropies of sublimation were 12 to 20% too high, which r²SCAN+rVV10's high enthalpies offset.", "Hypothetical packings were off by 24% in 25 enthalpies and 15% in 6 temperatures, in rev-vdW-DF2. The worst temperature, ZrBr4's, was off by -44%.", "A second DFT program, our DFT code, repeated 44 early crystals' static energies on the same structures. It differed by a mean 1.5% in r²SCAN+rVV10, but was always lower in rev-vdW-DF2: by 4 to 7% for compounds with carbon, and by up to 18% for halides.", "In small crystals, 680 eV (six tested) or finer grids (five) moved the static energies by 0.6% at most. Another 3 Å on the least vacuum and the mesh's least repeat (eleven) moved them by up to 0.3%, or 2% in SbI3. A larger cell for the vibrations moved six crystals' entropies by up to 1.6%, and their lowest optical modes by up to 7%, but in 39 whose first cell had forces of over 0.04 eV/Å it moved the entropy by up to 6%, and in 17 of those a low mode by 10 to 58%. ", "For a random 30 early molecules of over 35 atoms, a longer search of the gas's shapes, from another seed, gained at most 0.6 kJ/mol (0.3% of the static energy). "], "spin": {"net_unpaired_electrons": "0", "about": "No other spin of the crystal's own molecule was calculated."}, "sublimation": [{"change": "Hf(C7H13N2)2(NMe2)2, crystal → Hf(C7H13N2)2(NMe2)2, gas", "static_energy_kJ_per_mol": {"rev-vdW-DF2": 136.9, "r²SCAN-D4": 120.9, "r²SCAN+rVV10": 143.7, "PBE0-D4": 110.4, "range": "33.3 kJ/mol, 26% of their mean size"}, "enthalpy_at_298_K_kJ_per_mol_guessed_as_2RT_less": {"rev-vdW-DF2": 132.0, "r²SCAN-D4": 115.9, "r²SCAN+rVV10": 138.8, "PBE0-D4": 105.4, "range": "33.4 kJ/mol, 27% of their mean size"}}], "parts_of_the_first_static_energy_kJ_per_mol": {"parting_the_rigid_molecules_in_rev-vdW-DF2": 141.9, "their_relaxing_in_the_gas_in_rev-vdW-DF2": -4.9, "the_D4_term_of_r²SCAN-D4": 84.7, "the_D4_term_of_PBE0-D4": 132.5}, "in_rev-vdW-DF2": {"mean_bonds_Å": {"relaxed_crystal": {"Hf–N": 2.2}, "gas": {"Hf–N": 2.196}}, "crystal": {"density_g_per_cm3": 1.623, "short_contacts_between_molecules_Å": {"H···H": 2.09, "C···H": 2.79, "C···C": 3.49}, "space_group": "P2_1/c", "hall_symbol": "-P 2ybc", "cell_Å_and_degrees": [9.867, 13.149, 17.698, 90.0, 112.878, 90.0], "fractional_sites": "Hf 0.6846 0.3599 0.2145; N 0.6147 0.3850 0.3178; N 0.7885 0.5144 0.2617; N 0.8906 0.2953 0.3156; N 0.8422 0.3598 0.1535; N 0.5017 0.4321 0.1255; N 0.6015 0.2130 0.1791; C 0.8174 0.4901 0.4024; C 0.0662 0.3804 0.2733; C 0.6952 0.4276 0.3901; C 0.8498 0.5399 0.3407; C 0.0266 0.3283 0.3316; C 0.9847 0.3853 0.1884; C 0.6511 0.4140 0.4622; C 0.9521 0.6301 0.3673; C 0.1487 0.3069 0.4138; C 0.0648 0.4189 0.1352; C 0.4765 0.3359 0.3095; C 0.8090 0.5844 0.2028; C 0.8694 0.2275 0.3755; C 0.7777 0.3497 0.0642; C 0.4105 0.3955 0.0441; C 0.4494 0.5318 0.1378; C 0.4482 0.1816 0.1439; C 0.6936 0.1236 0.1890; H 0.8765 0.5173 0.4649; H 0.1793 0.4077 0.2948; H 0.5497 0.4573 0.4526; H 0.7377 0.4424 0.5188; H 0.6283 0.3339 0.4714; H 0.0437 0.6230 0.3466; H 0.9977 0.6383 0.4344; H 0.8935 0.7008 0.3396; H 0.1183 0.3312 0.4648; H 0.2506 0.3462 0.4196; H 0.1727 0.2248 0.4221; H 0.0717 0.3571 0.0946; H 0.1772 0.4435 0.1730; H 0.0067 0.4824 0.0946; H 0.4945 0.2597 0.3385; H 0.4077 0.3257 0.2441; H 0.4133 0.3818 0.3366; H 0.7705 0.6622 0.2079; H 0.7453 0.5566 0.1403; H 0.9257 0.5901 0.2108; H 0.7553 0.2000 0.3511; H 0.8895 0.2670 0.4341; H 0.9429 0.1605 0.3892; H 0.7719 0.4231 0.0326; H 0.6649 0.3206 0.0451; H 0.8398 0.2958 0.0419; H 0.2924 0.3911 0.0355; H 0.4438 0.3189 0.0330; H 0.4148 0.4463 0.9949; H 0.4636 0.5902 0.0959; H 0.5088 0.5581 0.2011; H 0.3299 0.5302 0.1254; H 0.4198 0.1443 0.0832; H 0.3734 0.2467 0.1348; H 0.4226 0.1252 0.1831; H 0.8109 0.1440 0.2158; H 0.6709 0.0852 0.1292; H 0.6735 0.0659 0.2294"}, "gas": {"Hf(C7H13N2)2(NMe2)2": {"search": "The learned potential OrbMol-v2 relaxed 32 shaken starts, with any groups turned, and no other isomer tried. DFT relaxed the shape that it has in the crystal's start, and the potential's lowest. They ended within 0.3 kJ/mol.", "ligand_atoms_at_bonding_distance": "Hf has 6 N", "dipole_D": 2.38, "structure_Å": "Hf 0.503 0.176 0.202; N 1.069 -0.979 -1.596; N -1.047 0.914 -1.298; N -0.898 -1.595 0.515; N -0.938 1.025 1.649; N 1.736 1.802 -0.276; N 1.777 -0.573 1.689; C -1.100 -1.080 -2.650; C -2.862 -0.308 1.057; C 0.225 -1.516 -2.487; C -1.652 0.139 -2.193; C -2.218 -1.495 0.636; C -2.259 0.804 1.669; C 0.704 -2.621 -3.400; C -2.961 0.572 -2.812; C -3.099 -2.694 0.375; C -3.166 1.759 2.410; C 2.484 -1.341 -1.684; C -1.563 2.268 -1.110; C -0.329 -2.930 0.349; C -0.402 2.070 2.522; C 2.579 2.572 0.620; C 1.846 2.341 -1.625; C 3.228 -0.539 1.716; C 1.287 -1.243 2.885; H -1.706 -1.642 -3.362; H -3.951 -0.339 1.087; H 1.440 -2.242 -4.129; H -0.134 -3.051 -3.963; H 1.202 -3.425 -2.834; H -3.693 0.835 -2.030; H -3.382 -0.223 -3.439; H -2.827 1.468 -3.441; H -2.874 -3.134 -0.611; H -4.160 -2.418 0.405; H -2.930 -3.484 1.126; H -3.006 1.694 3.499; H -4.220 1.526 2.212; H -2.973 2.805 2.122; H 2.678 -2.367 -1.319; H 3.067 -0.650 -1.060; H 2.873 -1.266 -2.714; H -1.620 2.824 -2.062; H -0.884 2.816 -0.441; H -2.570 2.271 -0.653; H 0.767 -2.857 0.394; H -0.603 -3.382 -0.623; H -0.654 -3.620 1.148; H -0.625 3.086 2.145; H 0.690 1.965 2.571; H -0.790 1.996 3.552; H 3.635 2.597 0.269; H 2.578 2.146 1.634; H 2.248 3.632 0.693; H 1.517 3.402 -1.676; H 1.234 1.760 -2.329; H 2.899 2.320 -1.982; H 3.610 -0.060 2.644; H 3.630 0.027 0.863; H 3.666 -1.561 1.686; H 0.188 -1.262 2.901; H 1.639 -0.731 3.807; H 1.651 -2.293 2.950"}}}, "run_times": ["r²SCAN single point on a molecule, to choose its spin, in VASP (63 atoms): 84 s on 16 vCPUs (AMD EPYC).", "rev-vdW-DF2 relaxation of a crystal and its cell in VASP (252 atoms): 2,284 s on 32 vCPUs (Intel Xeon).", "single points on a crystal, up to r²SCAN+rVV10, in VASP (252 atoms): 819 s on 32 vCPUs (AMD EPYC).", "single points on a crystal, up to PBE0, in VASP (252 atoms): 3,437 s on 32 vCPUs (AMD EPYC).", "rev-vdW-DF2 single point on a molecule in its crystal's shape, in VASP (63 atoms): 130 s on 16 vCPUs (AMD EPYC).", "a search of a molecule's shapes, with the learned potential OrbMol-v2 (63 atoms): 301 s on 8 vCPUs (AMD EPYC).", "rev-vdW-DF2 relaxation of a molecule in VASP, 2 runs (63 atoms): 588 to 731 s each on 16 vCPUs (Intel Xeon).", "single points on a molecule, up to r²SCAN+rVV10, in VASP (63 atoms): 573 s on 16 vCPUs (AMD EPYC).", "single points on a molecule, up to PBE0, in VASP (63 atoms): 325 s on 16 vCPUs (Intel Xeon)."]}